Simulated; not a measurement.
{"material": "amorphous In₇₁Zn₁₈Ga₁₁ oxide", "family": "amorphous oxide semiconductors", "design": {"base": "In", "second": "Ga", "second_percent": 11, "third": "Zn", "third_percent": 18, "fourth": null, "fourth_percent": 0}, "nominal_atomic_percent": {"Ga": 4.56, "In": 29.46, "O": 58.51, "Zn": 7.47}, "method": "The learned potential PET-MAD-S 1.6 cooled 6 melts of about 100 atoms (starting temperature 3000 to 3400 K) at 65 to 74 K/ps, with its pressure corrected to DFT's, to 45% of their starting temperature, and then to 300 K in a few ps. r²SCAN+rVV10 then relaxed each glass's atoms and volume at 0 K. Springs kept the hot anions from pairing. So fast a quench leaves more disorder than a real glass has, and the composition may really crystallise or unmix. VASP then calculated the cells in r²SCAN+rVV10 at one k-point, without spin. A cell counts as relaxed if no force is over 0.15 eV/Å. A learned potential proposes how the ions follow a strain or a field, and directions in which it slides are pinned. That can leave one cell's modulus a fifth too high. The moduli are Voigt's averages, an upper bound. Neighbours are counted within 1.32 times the cation's usual distance to its three nearest anions, and their means are over the cations. The mean bond length averages each kind of bond's median. The formation energy is from the elements' crystals and molecules, whose runs had their own cutoff and k-meshes, with no correction. The electrons' responses are plain r²SCAN's. ε∞ is from our DFT code, by perturbation theory on a 3×3×3 mesh, with the cells as VASP had relaxed them. The ions' part of κ is VASP's, with Born charges from a finite field at one k-point. The spectrum is VASP's, of independent electrons on a 3×3×3 mesh, with the empty bands raised by HSE06's shift. Tauc's line is fitted where α is 30,000 to 200,000 per cm, and no gap is given where it ends well below the cells' lowest transitions. The index is at 633 nm, from our DFT code's ε∞, with that spectrum's dispersion.", "check_against_measurements": {"summary": "Against measurements on dense films and bulk glasses of oxides and oxynitrides, this method's mean error, and its root-mean-square error in a change, were: density 1% low and 5% (45 cases); Young's modulus 18% low and 21% (29 cases); index 1% high and 3% (34 cases); dielectric constant κ 3% low and 37% (76 cases); Tauc gap 13% low and 23% (31 cases, and 1 with no value). Over amorphous materials of all sorts, they were 1% high and 2% for 50 bond lengths, and 1% high and 13% for 53 coordination numbers. No formation energy or thermal conductivity was compared. Those cases had ε∞ from VASP's finite field at one k-point, so the index and κ with our DFT code's ε∞ haven't been compared with measurements.", "properties": {"density": {"bar": "met", "least_change_taken_as_resolved": "12%"}, "Young's modulus": {"bar": "missed, with an error in a change of 21% (23% among films), against a bar of 11% and 64% for predicting no change", "least_change_taken_as_resolved": "26%"}, "refractive index": {"bar": "missed, with an error in a change of 4.1% among films, against a bar of 3.5% and 19% for predicting no change", "least_change_taken_as_resolved": "7%"}, "dielectric constant κ": {"bar": "missed, with an error in a change of 37% (45% among films), against a bar of 15% and 90% for predicting no change", "least_change_taken_as_resolved": "57%"}, "mean bond length": {"bar": "missed, with an error in a change of 2.7% among films, against a bar of 2% and 22% for predicting no change", "least_change_taken_as_resolved": "4%"}, "mean coordination number": {"bar": "missed, with an error in a change of 13% (15% among films), against a bar of 10% and 69% for predicting no change", "least_change_taken_as_resolved": "17%"}}}, "density_g_per_cm3": {"mean": 6.633, "standard_error": 0.038, "cells": 6}, "youngs_modulus_gpa": {"mean": 108.578, "standard_error": 4.648, "cells": 5}, "refractive_index": {"mean": 2.198, "standard_error": 0.003, "cells": 4}, "static_dielectric_constant": {"mean": 15.592, "standard_error": 0.077, "cells": 4}, "mean_coordination": {"mean": 5.305, "standard_error": 0.024, "cells": 6}, "mean_bond_length_angstrom": {"mean": 2.116, "standard_error": 0.002, "cells": 6}, "formation_energy_ev_per_atom": {"mean": -1.769, "standard_error": 0.008, "cells": 6}, "reuss_lower_bound_on_youngs_modulus_gpa": 98.813, "neighbours": {"Ga": {"O": {"number": 4.481, "median_distance_angstrom": 1.886}}, "In": {"O": {"number": 5.65, "median_distance_angstrom": 2.164}}, "O": {"Ga": {"number": 0.345, "median_distance_angstrom": 1.886}, "In": {"number": 2.849, "median_distance_angstrom": 2.164}, "Zn": {"number": 0.57, "median_distance_angstrom": 2.017}}, "Zn": {"O": {"number": 4.444, "median_distance_angstrom": 2.017}}}, "notes_on_the_results": {"remarks": ["Cell 5 gave no elastic constants. They came out unstable, which this method's noise can cause.", "HSE06's highest filled and lowest empty levels at Γ, which may be a defect's, lie 1.95, 1.80, 2.03, 1.90 eV apart in the cells. It puts the six levels on each side of the gap 1.12 eV further apart, on average, than r²SCAN does.", "No Tauc gap is given, since the fitted line ends below the cells' lowest transitions.", "The cells' own indices are 2.200, 2.205, 2.196, 2.190, and those cells' mean density is 6.606 g/cm³.", "These cells' mean spectrum absorbs at the index's wavelength (α is about 2,000 cm⁻¹), so that figure is the real part."]}, "run_times": ["r²SCAN response to a field in our DFT code, 4 runs (99 to 101 atoms): 27 to 36 s each on one H100."]}